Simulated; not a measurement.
{"formula": "Cd3SeS2", "space_group": "Fdd2", "property": "effective masses", "method": {"name": "r²SCAN+rVV10 without spin–orbit coupling or phonons, as the bare bands' conductivity masses, averaged over each edge's carriers at 300 K", "program": "The DFT code and BoltzTraP2 26.3.1", "known_error": "In our tests against HSE06 with spin–orbit coupling, r²SCAN's mean masses were 8% off for the electrons of 12 semiconductors and 13% off for the holes of nine, which were mostly too light."}, "notes": ["A carrier's mass is the harmonic mean over directions.", "The distance to the next band is the least at one k-point, among the states within 0.1 eV of the edge.", "The remaining notes are on the crystal's structure and ground state.", "The gap in r²SCAN+rVV10 is typically 20 to 30% too narrow, by our tests."], "values": {"electron_mass_mₑ": 0.14, "electron_density_of_states_mass_mₑ": 0.13, "effective_density_of_conduction_states_at_300_K_per_cm3": 1.2e+18, "conduction_bottom_at": "Γ", "distance_to_the_next_conduction_band_eV": 1.93, "hole_mass_mₑ": 0.85, "hole_masses_by_direction_mₑ": {"along a": 0.73, "along c": 0.86, "along b": 0.99}, "hole_density_of_states_mass_mₑ": 1.8, "effective_density_of_valence_states_at_300_K_per_cm3": 5.9e+19, "valence_top_at": "Γ", "distance_to_the_next_valence_band_eV": 0.0}, "structure": {"cell": {"a": 8.391, "b": 25.18, "c": 11.857}, "sites": [["Cd", "16b", 0.0003, 0.2462, 0], ["Cd", "16b", 0.007, 0.0815, 0.5045], ["Cd", "16b", 0.0073, 0.4174, 0.5066], ["Se", "16b", 0.0007, 0.3317, 0.1283], ["S", "8a", 0, 0, 0.1292], ["S", "8a", 0, 0, 0.6293], ["S", "16b", 0.0004, 0.1656, 0.1284]], "relaxed_in": "r²SCAN+rVV10", "starting_structure": "a calculated one from the Alexandria database"}, "ground_state": {"method": "r²SCAN+rVV10", "program": "dft", "energy_above_hull_meV_per_atom": 5, "magnetic_order": "none"}, "run_times": {"this_property": ["r²SCAN+rVV10 single point with band energies, 6 runs (24 atoms, 25 k-points): from 30 s (bands at 26 k-points) to 2.4 min (bands at 320 k-points) on 16 vCPUs (AMD EPYC), summing to 11 min.", "BoltzTraP2, band interpolation and Boltzmann transport (24 atoms, 6 bands, 646 irreducible k-points): 9 s on 4 vCPUs (AMD EPYC).", "Together these used 2.9 vCPU-hours."]}}